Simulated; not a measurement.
{"formula": "La9Sb16Br3", "space_group": "P6_3/m", "property": "band gap", "method": {"name": "HSE06, without phonons or spin–orbit coupling", "program": "dft", "known_error": "In our tests on 27 semiconductors to which it gave under 1 eV, HSE06 missed the measured gap by 0.2 eV on average."}, "notes": ["HSE06's band edges were sought on its k-mesh, at points where the ground state's bands lie at or near their edges, and where its own levels pointed to a narrower gap. So a place that symmetry doesn't fix is usually taken from those bands, and is only rough.", "Coordinates of k are in the reciprocal axes of the conventional cell."], "caution": "Some of these results are doubtful; see the notes after them.", "values": {"band_gap_eV": 0.4, "gap_type": "indirect, but nearly direct", "valence_top_at": "M", "conduction_bottom_at": "Γ", "least_direct_gap_eV": 0.42, "least_direct_gap_at": "near k = (0.22, 0, 0)", "band_gap_with_spin_orbit_eV": null}, "structure": {"cell": {"a": 21.373, "c": 4.32}, "sites": [["La", "6h", 0.0068, 0.4006, 0.25], ["La", "6h", 0.0936, 0.2449, 0.25], ["La", "6h", 0.5416, 0.2328, 0.25], ["Sb", "2c", "1/3", "2/3", 0.25], ["Sb", "6h", 0.0119, 0.7263, 0.25], ["Sb", "6h", 0.1034, 0.5865, 0.25], ["Sb", "6h", 0.1775, 0.4278, 0.25], ["Sb", "6h", 0.357, 0.1319, 0.25], ["Sb", "6h", 0.5083, 0.3711, 0.25], ["Br", "6h", 0.1478, 0.0504, 0.25]], "relaxed_in": "r²SCAN+rVV10", "starting_structure": "a measured one from the Crystallography Open Database"}, "ground_state": {"method": "r²SCAN+rVV10", "program": "dft", "energy_above_hull_meV_per_atom": 0, "band_gap_eV": 0.25, "band_gap_with_spin_orbit_eV": 0.21, "magnetic_order": "none"}, "notes_on_the_results": {"notes": ["At their nearest, the two edges' k-points lie 0.17 Å⁻¹ apart.", "HSE06 with spin–orbit coupling gave no result. The run with spin–orbit coupling didn't finish.", "Spin–orbit coupling, which is left out, may narrow this gap, or close or invert one so narrow.", "The remaining notes are on the crystal's structure and ground state.", "The ground state's band edges weren't searched for again with spin–orbit coupling, so its gap with that may be too wide."]}, "run_times": {"this_property": ["HSE06 single point with band energies, 3 runs (56 atoms): from 3.0 min (4 k-points, bands at 3 k-points) to 11 min (4 k-points, bands at 13 k-points) on 32 vCPUs (Intel Xeon), summing to 23 min.", "HSE06+SOC single point with band energies, out of memory (56 atoms, 24 k-points, bands at 1 k-point): 22 s on 32 vCPUs (Intel Xeon).", "r²SCAN single point, 2 runs (56 atoms): 27 s (36 k-points) and 28 s (24 k-points) on 16 vCPUs.", "r²SCAN single point with band energies, 3 runs (56 atoms, 28 k-points): from 50 s (bands at 14 k-points) to 2.8 min (bands at 43 k-points) on 16 vCPUs (Intel Xeon), summing to 5.4 min.", "r²SCAN+SOC single point with band energies (56 atoms, 28 k-points, with a search for the band edges over many further k-points): 5.7 min on 16 vCPUs (Intel Xeon).", "Together these used 16 vCPU-hours.", "Of these, the runs added for a study of the band edges with spin–orbit coupling (methods run: r²SCAN, r²SCAN+SOC) used 3.2 vCPU-hours.", "A calculation may also rest on runs that weren't added for it."]}}